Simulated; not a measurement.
{"formula": "KSbSe2", "space_group": "P-1", "property": "relaxed structure and ground state", "method": {"name": "r²SCAN+rVV10", "program": "dft", "spin_orbit_shift_from": {"band gap": "r²SCAN+rVV10+SOC", "formation energy": "r²SCAN+rVV10+SOC"}, "in_general": "The crystal is relaxed with density functional theory in a plane-wave PAW code, using r²SCAN+rVV10, with spin. That is r²SCAN, a meta-GGA functional, with the nonlocal rVV10 term for dispersion forces. DFT starts from a learned potential's guess (PET-MAD or PET-OMat) where that lies near the starting structure, and from the starting structure too where the guess goes far. A few collinear magnetic orders are tried wherever a moment survives, and the relaxation keeps the starting symmetry unless such an order lowers it. All this is at 0 K, for perfectly ordered crystals, without zero-point energy, spin–orbit coupling or a Hubbard U."}, "values": {"volume_Å3_per_atom": 30.23, "density_g_per_cm3": 4.38, "formation_energy_eV_per_atom": -0.814, "cohesive_energy_eV_per_atom": 3.09, "band_gap_eV": 1.64, "least_direct_gap_eV": 1.72, "formation_energy_with_spin_orbit_eV_per_atom": -0.81, "band_gap_with_spin_orbit_eV": 1.6, "magnetic_order": "none"}, "structure": {"cell": {"a": 6.435, "b": 6.435, "c": 12.427, "alpha": 99.34, "beta": 99.13, "gamma": 103.32}, "sites": [["K", "2i", 0.063, 0.3236, 0.1538], ["K", "2i", 0.4125, 0.7244, 0.5868], ["Sb", "2i", 0.0772, 0.1989, 0.65], ["Sb", "2i", 0.4897, 0.7742, 0.087], ["Se", "2i", 0.0681, 0.216, 0.4066], ["Se", "2i", 0.1009, 0.2142, 0.8796], ["Se", "2i", 0.4757, 0.8155, 0.8628], ["Se", "2i", 0.493, 0.2524, 0.6753]], "relaxed_in": "r²SCAN+rVV10", "starting_structure": "a measured one from the Crystallography Open Database", "before_relaxation": {"space_group": "P-1", "cell": {"a": 6.445, "b": 6.45, "c": 12.481, "alpha": 99.25, "beta": 99.44, "gamma": 103.16}, "sites": [["K", "2i", 0.0637, 0.3241, 0.1536], ["K", "2i", 0.4159, 0.7264, 0.5868], ["Sb", "2i", 0.0792, 0.1955, 0.6512], ["Sb", "2i", 0.4912, 0.7759, 0.086], ["Se", "2i", 0.0631, 0.2142, 0.4057], ["Se", "2i", 0.1036, 0.2157, 0.8792], ["Se", "2i", 0.4758, 0.8173, 0.8646], ["Se", "2i", 0.4909, 0.2526, 0.6762]]}}, "measured": ["Measured at an unlisted temperature: a = 6.445 Å, b = 6.450 Å, c = 12.481 Å, α = 99.25°, β = 99.44° and γ = 103.16° (Zeitschrift für Naturforschung B 32, 1346, 1977; COD 7221206). The relaxed volume is 0.8% smaller. In the measured cell, the relaxed fractional coordinates put every atom within 0.04 Å of its measured place."], "notes_on_the_results": {"notes": ["Relaxed KSbSe₂: space group P-1, 16 atoms in the primitive cell, 30.23 Å³ per atom, 4.38 g/cm³", "Neighbours: K1 and K2 have 7 Se at 3.22 to 3.65 Å. Sb1 and Sb2 have 4 Se at 2.56 to 3.04 Å [SbSe₄, with angles of 87 to 178°]. Se1 and Se4 have 2 Sb (1 at 2.56 to 2.58 and 1 at 2.97 to 3.04 Å) and 4 K at 3.22 to 3.65 Å. Se2 and Se3 have 2 Sb at 2.56 to 2.83 Å (92° apart) and 3 K at 3.31 to 3.44 Å. The shortest K–Sb distance is 3.80 Å, K–K 3.81 Å and Sb–Sb 3.87 Å.", "Formation energy: −0.814 eV per atom, from bcc K (space group Im-3m), rhombohedral Sb (space group R-3m) and trigonal Se (space group P3_121).", "Magnetism: no moments survive from a start with parallel spins.", "Band gap (r²SCAN+rVV10): 1.64 eV, indirect, from the zone-boundary point k = (0, 0.5, 0) to a point near k = (−0.49, 0.15, 0.32). The least direct gap is 1.72 eV, at a point near k = (−0.48, 0.46, 0.1). Here k is in the reciprocal axes of the conventional cell.", "Band gap in r²SCAN+rVV10, with spin–orbit coupling: 1.60 eV, against 1.64 eV without it. With it the least direct gap is 1.68 eV.", "In r²SCAN+rVV10 the coupling raises the formation energy by 0.004 eV per atom, to −0.810."]}, "run_times": {"this_calculation": ["r²SCAN+rVV10 single point, 2 runs (16 atoms): 22 s (18 k-points) and 31 s (24 k-points, spin-polarised) on 4 vCPUs (Intel Xeon).", "r²SCAN+rVV10 single point (16 atoms, 100 k-points): 10 s on 16 vCPUs (AMD EPYC).", "r²SCAN+rVV10 relaxation (16 atoms, 24 k-points, 7 steps): 34 s on 16 vCPUs (AMD EPYC).", "r²SCAN+rVV10 single point with band energies (16 atoms, 24 k-points, bands at 108 k-points): 2.2 min on 4 vCPUs (Intel Xeon Platinum 8259CL).", "r²SCAN+rVV10 single point with band energies (16 atoms, 24 k-points, bands at 90 k-points): 3 s on one H100 GPU.", "r²SCAN+rVV10 single point with band energies (16 atoms, 24 k-points, bands at 60 k-points): 24 s on 16 vCPUs (AMD EPYC).", "r²SCAN+rVV10+SOC single point with band energies (16 atoms, 18 k-points, bands at 15 k-points): 1.8 min on 4 vCPUs (Intel Xeon Platinum 8375C).", "Together these used 38 vCPU-minutes and 3 s of an H100."]}}